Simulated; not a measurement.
{"formula": "BaCu2Sb3", "space_group": "I4/mmm", "property": "relaxed structure and formation energy", "method": {"name": "r²SCAN+rVV10", "program": "dft"}, "notes": ["A learned potential took the relaxation's first steps, and DFT finished it. No distortion of lower symmetry was looked for, except any that an order of spins or orbitals brings, so the crystal may be unstable against one.", "The values with spin–orbit coupling rest on a further run, with no atom moved. All the others leave it out.", "The hull is built from a list of measured and predicted phases of these elements, in the same method. Most of those were relaxed by a learned potential and then loosely by DFT, which in a few left the potential's cell as it was.", "In our tests the cohesive energies of 22 transition metals missed by 0.4 eV per atom on average, and a compound carries its elements' errors in proportion.", "The states at the Fermi level are averaged over about 0.1 eV.", "A label such as Cu1 counts that element's sites, in the structure's order.", "The formation energy is relative to bcc Ba, fcc Cu and rhombohedral Sb.", "Our list of phases has no other structure of this formula, so none was compared."], "structure": {"cell": {"a": 4.762, "c": 26.041}, "sites": [["Ba", "4e", 0, 0, 0.1558], ["Cu", "4d", 0, 0.5, 0.25], ["Cu", "4e", 0, 0, 0.4007], ["Sb", "4e", 0, 0, 0.3011], ["Sb", "8g", 0, 0.5, 0.054]], "relaxed_in": "r²SCAN+rVV10", "before_relaxation": {"source": "a calculated one from the Alexandria database", "space_group": "I4/mmm", "cell": {"a": 4.813, "c": 26.586}, "sites": [["Ba", "4e", 0, 0, 0.1561], ["Cu", "4d", 0, 0.5, 0.25], ["Cu", "4e", 0, 0, 0.3995], ["Sb", "4e", 0, 0, 0.3008], ["Sb", "8g", 0, 0.5, 0.0541]]}}, "values": {"formation_energy_eV_per_atom": -0.386, "energy_above_hull_meV_per_atom": 78, "cohesive_energy_eV_per_atom": 3.53, "band_gap_eV": 0.0, "states_at_fermi_level_per_eV_per_atom": 0.24, "unenhanced_sommerfeld_coefficient_mJ_per_K2_per_mol_of_atoms": 0.56, "density_g_per_cm3": 7.08, "volume_Å3_per_atom": 24.61, "magnetic_order": "none", "formation_energy_with_spin_orbit_eV_per_atom": -0.385, "band_gap_with_spin_orbit_eV": 0.0, "states_at_fermi_level_with_spin_orbit_per_eV_per_atom": 0.25, "dimensions_of_bonding": 3, "is_polar": false, "nearest_neighbours_Å": {"Cu–Sb": 2.59, "Ba–Cu": 3.42}, "neighbours": {"Ba": "8 Cu (4 at 3.42 and 4 at 3.67 Å) and 8 Sb (4 at 3.55 and 4 at 3.56 Å) [1 more Sb at 3.78 Å]", "Cu1": "4 Sb at 2.73 Å, 4 Cu at 3.37 Å and 4 Ba at 3.42 Å", "Cu2": "5 Sb (1 at 2.59 and 4 at 2.66 Å) and 4 Ba at 3.67 Å", "Sb1": "5 Cu (1 at 2.59 and 4 at 2.73 Å) and 4 Ba at 3.55 Å [1 more Ba at 3.78 Å]", "Sb2": "2 Cu at 2.66 Å, 1 Sb at 2.81 Å and 2 Ba at 3.56 Å [4 more Sb at 3.37 Å]"}, "lowest_mixture_of_other_formulas": [{"formula": "BaCu2Sb2", "space_group": "P4/nmm", "share_of_atoms": 0.833, "formation_energy_eV_per_atom": -0.557, "structure_is_from": "the Materials Project"}, {"formula": "Sb", "share_of_atoms": 0.167}], "energy_above_that_mixture_meV_per_atom": 78}, "notes_on_the_results": {"notes": ["No lower state came from starting with parallel spins.", "Its electrons could fill whole bands, but these overlap the next by at least 1.44 eV."], "on_the_method": {"known_error": "On compounds with a large volume per atom in our tests, it missed measured formation enthalpies by 0.06 eV per atom and volumes by 1.7% on average. Its competing phases and elements may have used any of our builds. Put on one zero, their energies agreed within 0.13 meV per atom in nine of ten, but about one magnetic run in fifty ended in another state."}}, "run_times": {"relaxation_and_ground_state": ["The learned potential PET-MAD, first guess at the structure, which DFT may not use (12 atoms): 18 s on 4 vCPUs (AMD EPYC).", "r²SCAN+rVV10 single point, 5 runs (12 atoms): from 19 s (128 k-points, light settings) to 46 s (288 k-points) on 4 vCPUs (Intel Xeon), summing to 2.5 min.", "r²SCAN+rVV10 relaxation (12 atoms, 128 k-points, 5 steps): 20 s on 16 vCPUs (Intel Xeon).", "r²SCAN+rVV10 single point with band energies (12 atoms, 144 k-points, bands at 87 k-points): 13 s on 16 vCPUs (Intel Xeon).", "r²SCAN+rVV10 single point with density of states (12 atoms, 72 k-points, 576-point k-mesh for the density of states): 13 s on 16 vCPUs (Intel Xeon).", "r²SCAN+rVV10+SOC single point with density of states (12 atoms, 72 k-points, 576-point k-mesh for the density of states): 47 s on 16 vCPUs (Intel Xeon).", "Together these used 36 vCPU-minutes."]}}